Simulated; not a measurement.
{"series": "Guests making the same hops into vacancies of amorphous Ru₇₀Ta₃₀, in which only the guest changes", "guest": "La", "host": "amorphous Ru₇₀Ta₃₀", "what": "One La atom on a site of Ru, hopping into a vacancy of that site's element beside it. A real glass needn't diffuse by vacancies, which can close up, above all when it's warm.", "method": "Plane-wave PAW DFT in our DFT code, in neutral cells at the host's own lattice, with a Gaussian smearing of 0.1 eV and no vibrational terms. r²SCAN relaxed the atoms to about 0.025 eV/Å, and ran climbing-image elastic bands to 0.06, at the one k-point (¼, ¼, ¼) and without the program's default test that a top has only one unstable direction. Its energies are single points with a search for lower electronic states, on a shifted 2×2×2 mesh, with a smooth cutoff centred on 510 eV, and are extrapolated to no smearing. PBEsol and RPBE have the same structures, scaled to the host's volume in that functional, with no relaxation or search of their own, so a very low barrier can come out negative. They start from r²SCAN's state, or for a foreign guest from V to Ni afresh, with a moment on it.", "search": "The learned potential PET-MAD-S 1.6 tried 24 random vacancies, each with up to three of its nearest like atoms. 16 stayed open at both ends of a hop with a barrier, and each took its easiest such hop. r²SCAN ran 12 of them for the host's own atom, and these are among those that it confirmed. So they aren't a fair sample of all its sites, and probably favour that atom over a guest. A guest starts from that atom's band. The potential also relaxed three bowed paths for it, and r²SCAN ran the lowest that went another way, if that was about as low. Other neighbours' hops, and the vacancy's way back round the guest, weren't tried.", "definitions": "The substitution energy is that of exchanging a host atom for the guest, with both elements as reservoirs. It and the binding count from any lower state to which the host relaxed once its atom was put back (host_settled_by_eV). A vacancy's formation energy is against its own element too. The binding is positive where the guest makes the vacancy cheaper to form. The barrier is the path's top over its start. The activation over the host's own atom is the guest's barrier, less that atom's on the same hop and less the binding. An element's reference is its crystal, relaxed in each functional: double hexagonal close-packed La; hexagonal close-packed Ru. A rate is (kT/h) exp(−barrier/kT), with that prefactor assumed, for a guest that is already at the start. It ignores the hop back, and so is no rate of diffusion. Neighbours lie within 0.45 Å of the sum of the two covalent radii. Charges and volumes are Bader's, and are null where the program warned of unstable basins at or beside the guest, and for Be, whose charges proved erratic. Moments are Hirshfeld's, and in a host that is otherwise no magnet a small one on the cell alone may be an artefact. atoms_near lists those within 3.6 Å of the guest, by their x, y and z from it in Å. band is at the one k-point, and gives each image's distance of the guest from its start in Å, and its energy in eV. Of the other bands, an unfinished one was usually stopped as too high, so its top is no saddle, and one to no well ends under 0.05 eV below its top. band's_warnings are the program's own codes. estimated_change_at_a_relaxed_volume_eV comes from the pressures and the bulk modulus, and isn't included in any value.", "lab_check": "This missed its check. In 14 cases in glasses of metals alone, changes between guests in the main method's mean activation over the host's own atom were set against those in measured activation energies of diffusion (Hahn et al., 1987; Dörner and Mehrer, 1991; Sharma et al., 1994; Faupel et al., 2003). They were off by a mean of 0.28 eV, or 99% of their measured size, and 3 of the 6 over 0.3 eV had the right sign. No barrier, binding, substitution energy or vacancy's energy was checked by itself.", "known_errors": "Sites differ, and one guest's barriers in one host scatter by a median 60% of their mean. A missed path leaves a barrier too high. Twice as many bowed paths from another seed moved 48 barriers by a mean of 0.000 eV (0.0% of their mean size). Going from the one k-point to the mesh moved 1309 barriers of voids and vacancies by a mean of 0.05 eV (5% of their mean size), and a 3×3×3 mesh then moved 16 voids' barriers by a mean of 0.02 eV (1% of their mean size). VASP's r²SCAN, on the same structures, differed from 23 barriers by a mean of 0.005 eV (0.5% of their mean size). The test of a top's order left 13 voids' barriers unchanged, 12 of them in metallic glasses. Three more, in trial cells of nitrides, gave no comparison, as the repeat found a lower start. No larger cell was tried.", "the_host": {"cells": "3 periodic cells with no surface, chosen from four or five for a low energy and no strong Bragg peak, though so small a cell can be partly ordered or demixed. Learned potentials quenched them from the melt (NEP89, under 1 GPa, at about 100 K/ps; PET-MAD-S 1.6 at about 60 K/ps). The learned PET-MAD-S 1.6 annealed each briefly and kept whichever of 460 or more local disturbances, swaps of unlike atoms among them, lowered it, and r²SCAN relaxed it to about zero stress. Such a glass can still settle further, and a deposited film can be more porous, less pure or crystalline.", "atoms_in_a_cell": {"Ru": 70, "Ta": 30}, "in_r²SCAN_without_spin": {"density_g_cm3": 13.65, "one_cell's_rough_bulk_modulus_GPa": 280, "states_at_the_Fermi_level_per_eV_and_atom": 0.82, "mean_Bader_charges_e": {"Ru": -0.55, "Ta": 1.28}}}, "over_the_hops": {"on_Ru_sites": {"substitution_energy_eV": {"count": 4, "mean": {"r²SCAN": 1.97, "PBEsol": 1.79, "RPBE": 1.84}, "r²SCAN's_range": [1.72, 2.39], "r²SCAN's_standard_error": 0.14, "methods'_agreement_beyond_0.05_eV": {"on_each_member's_sign": {"agree": 4, "disagree": 0}, "on_each_pair's_order": {"agree": 5, "disagree": 0, "too_close_to_tell": 1}}}, "binding_to_the_vacancy_eV": {"count": 1, "mean": {"r²SCAN": 2.49, "PBEsol": 2.46, "RPBE": 2.36}, "methods'_agreement_beyond_0.05_eV": {"on_each_member's_sign": {"agree": 1, "disagree": 0}}}, "barrier_eV": {"count": 1, "mean": {"r²SCAN": 0.24, "PBEsol": 0.06, "RPBE": 0.18}, "methods'_agreement_beyond_0.05_eV": {"on_each_member's_sign": {"agree": 1, "disagree": 0}}}, "activation_over_the_host's_own_atom_eV": {"count": 1, "mean": {"r²SCAN": -2.95, "PBEsol": -2.96, "RPBE": -2.76}, "methods'_agreement_beyond_0.05_eV": {"on_each_member's_sign": {"agree": 1, "disagree": 0}}}}}, "hops": [{"hop": 1, "cell": 1, "between_sites_of": "Ru", "no_barrier": "From both sites the guest relaxed to within 1 Å of one place, so it makes no hop between them.", "no_binding": "The guest's places with and without the vacancy are 1.4 Å apart, so the difference between two sites might count as binding.", "doubts": ["At the start, the guest lies over 1 Å from its place in the hop of the host's own atom."], "substitution_energy_eV": {"r²SCAN": 1.93, "PBEsol": 1.78, "RPBE": 1.81}, "barrier_of_the_host's_own_atom_eV": {"r²SCAN": 0.1, "PBEsol": 0.12, "RPBE": 0.08}, "vacancy's_formation_energy_with_no_guest_eV": {"r²SCAN": 2.26, "PBEsol": 2.39, "RPBE": 2.13}, "in_r²SCAN": {"with_no_vacancy": {"distance_from_the_site_Å": 0.7, "neighbours": {"Ru": {"count": 11, "shortest_Å": 2.56, "mean_Å": 3.14}, "Ta": {"count": 5, "shortest_Å": 2.92, "mean_Å": 3.2}}, "charge_e": 0.91, "volume_Å³": 17.7, "moment_μB": 0.0}, "at_the_start": {"neighbours": {"Ru": {"count": 13, "shortest_Å": 2.54, "mean_Å": 3.36}, "Ta": {"count": 6, "shortest_Å": 2.93, "mean_Å": 3.35}}, "charge_e": 1.08, "volume_Å³": 19.0, "moment_μB": 0.0, "atoms_near": "Ru 2.29 0.41 -1.04; Ru -1.97 1.89 -0.20; Ru -1.00 1.38 2.29; Ta -2.71 -1.07 0.29; Ru 2.14 -2.11 -0.40; Ta -0.20 -2.72 -1.50; Ta 1.92 2.03 1.50; Ru -0.75 -3.16 0.80; Ru -0.82 -1.40 2.97; Ru 2.93 -0.40 1.68; Ta 0.98 2.99 -1.35; Ru -2.86 0.43 -2.11; Ru 1.38 -2.58 2.09"}}}, {"hop": 2, "cell": 1, "between_sites_of": "Ru", "no_barrier": "From both sites the guest relaxed to within 1 Å of one place, so it makes no hop between them.", "no_binding": "The guest's places with and without the vacancy are 1.5 Å apart, so the difference between two sites might count as binding.", "doubts": ["At the start, the guest lies over 1 Å from its place in the hop of the host's own atom."], "substitution_energy_eV": {"r²SCAN": 1.72, "PBEsol": 1.47, "RPBE": 1.62}, "barrier_of_the_host's_own_atom_eV": {"r²SCAN": 0.73, "PBEsol": 0.59, "RPBE": 0.6}, "vacancy's_formation_energy_with_no_guest_eV": {"r²SCAN": 1.23, "PBEsol": 1.34, "RPBE": 1.17}, "in_r²SCAN": {"with_no_vacancy": {"distance_from_the_site_Å": 0.2, "neighbours": {"Ru": {"count": 12, "shortest_Å": 2.64, "mean_Å": 3.14}, "Ta": {"count": 5, "shortest_Å": 2.81, "mean_Å": 3.25}}, "charge_e": 0.91, "volume_Å³": 17.5, "moment_μB": 0.0}, "at_the_start": {"neighbours": {"Ru": {"count": 14, "shortest_Å": 2.65, "mean_Å": 3.37}, "Ta": {"count": 5, "shortest_Å": 2.85, "mean_Å": 3.22}}, "charge_e": 1.04, "volume_Å³": 18.9, "moment_μB": 0.0, "atoms_near": "Ru -0.46 -0.67 -2.52; Ru -0.88 0.77 2.38; Ta 1.92 0.24 2.09; Ta 2.00 0.45 -2.27; Ta -1.84 -2.29 -0.86; Ta -2.57 1.05 -1.42; Ru -2.98 0.31 0.89; Ru 2.13 2.35 -0.47; Ru -1.89 -1.79 1.99; Ru 2.01 -2.23 -1.43; Ru 3.32 -0.31 -0.15; Ru 0.62 2.85 1.72; Ru -1.88 2.74 0.87; Ru -0.21 3.36 -0.82"}}}, {"hop": 3, "cell": 2, "between_sites_of": "Ru", "doubts": ["At the start, the guest lies over 1 Å from its place in the hop of the host's own atom."], "barrier_eV": {"r²SCAN": 0.24, "PBEsol": 0.06, "RPBE": 0.18}, "end_over_start_eV": {"r²SCAN": -0.18, "PBEsol": -0.42, "RPBE": -0.27}, "substitution_energy_eV": {"r²SCAN": 2.39, "PBEsol": 2.34, "RPBE": 2.27}, "binding_to_the_vacancy_eV": {"r²SCAN": 2.49, "PBEsol": 2.46, "RPBE": 2.36}, "activation_over_the_host's_own_atom_eV": {"r²SCAN": -2.95, "PBEsol": -2.96, "RPBE": -2.76}, "barrier_of_the_host's_own_atom_eV": {"r²SCAN": 0.7, "PBEsol": 0.56, "RPBE": 0.57}, "vacancy's_formation_energy_with_no_guest_eV": {"r²SCAN": 2.41, "PBEsol": 2.62, "RPBE": 2.3}, "log10_of_the_hop's_rate_per_s": {"100 °C": {"r²SCAN": 9.6, "PBEsol": 12.1, "RPBE": 10.5, "spread": 2.5}, "400 °C": {"r²SCAN": 11.3, "PBEsol": 12.7, "RPBE": 11.8, "spread": 1.4}}, "in_r²SCAN": {"with_no_vacancy": {"distance_from_the_site_Å": 0.7, "neighbours": {"Ru": {"count": 12, "shortest_Å": 2.55, "mean_Å": 3.07}, "Ta": {"count": 5, "shortest_Å": 2.95, "mean_Å": 3.4}}, "charge_e": 1.01, "volume_Å³": 17.3, "moment_μB": 0.0}, "at_the_start": {"neighbours": {"Ru": {"count": 12, "shortest_Å": 2.61, "mean_Å": 3.17}, "Ta": {"count": 7, "shortest_Å": 3.12, "mean_Å": 3.56}}, "charge_e": 1.2, "volume_Å³": 18.3, "moment_μB": 0.0, "atoms_near": "Ru -1.17 -1.09 2.06; Ru -0.10 -2.13 -1.76; Ru 1.73 -1.68 1.60; Ru 0.85 2.52 1.20; Ru -0.28 2.63 -1.25; Ta 2.15 1.77 -1.39; Ta -0.30 0.41 -3.13; Ru -2.02 2.39 0.62; Ru -2.34 -2.31 0.08; Ru -3.26 0.09 0.65; Ru 1.96 -0.89 -2.59; Ru 0.91 0.09 3.32; Ru 3.41 -0.54 -0.42; Ta -1.53 1.34 2.89; Ta -0.11 -3.53 0.57"}, "at_the_top": {"neighbours": {"Ru": {"count": 12, "shortest_Å": 2.65, "mean_Å": 3.21}, "Ta": {"count": 7, "shortest_Å": 3.0, "mean_Å": 3.54}}, "charge_e": 1.13, "volume_Å³": 18.9, "moment_μB": 0.0, "atoms_near": "Ru -1.12 -1.01 2.18; Ru -0.08 -2.14 -1.67; Ru 0.86 2.11 1.50; Ru 1.78 -1.66 1.76; Ta 2.11 1.72 -1.27; Ru -2.02 2.34 0.79; Ta -0.32 0.15 -3.24; Ru -2.31 -2.29 0.19; Ru -0.04 3.27 -0.51; Ru 2.06 -0.93 -2.47; Ru -3.29 0.08 0.82; Ta -0.07 -3.41 0.73; Ru 3.53 -0.61 -0.30"}, "moving_most_across_the_top": "Ru, 2.7 Å from the guest", "at_the_end": {"neighbours": {"Ru": {"count": 12, "shortest_Å": 2.64, "mean_Å": 3.26}, "Ta": {"count": 6, "shortest_Å": 3.14, "mean_Å": 3.46}}, "charge_e": 1.11, "volume_Å³": 19.2, "moment_μB": 0.0}, "jump_Å": 1.07, "neighbours_left_behind": 4, "other_atoms_that_moved_over_1_Å": ["Ta 1.0", "Ru 1.0"], "band": [[0.0, 0.0], [0.0, 0.06], [0.1, 0.14], [0.1, 0.18], [0.1, 0.26], [0.2, 0.23], [0.5, 0.23], [0.7, 0.2], [0.8, 0.09], [1.0, -0.07], [1.1, -0.12]], "moved_with_spin": false, "rise_in_the_cell's_pressure_from_start_to_top_GPa": -0.1, "estimated_change_at_a_relaxed_volume_eV": {"barrier": 0.0}}}, {"hop": 4, "cell": 3, "between_sites_of": "Ru", "no_barrier": "The guest hardly rests at its start, as its path rises by under 0.05 eV, on the band or in the single points.", "left_the_site": "With no vacancy beside it, the guest slid 1.1 Å off the site.", "no_binding": "The guest's places with and without the vacancy are 2.2 Å apart, so the difference between two sites would count as binding.", "doubts": ["At the start, the guest lies over 1 Å from its place in the hop of the host's own atom."], "substitution_energy_eV": {"r²SCAN": 1.86, "PBEsol": 1.57, "RPBE": 1.65}, "barrier_of_the_host's_own_atom_eV": {"r²SCAN": 0.39, "PBEsol": 0.33, "RPBE": 0.33}, "vacancy's_formation_energy_with_no_guest_eV": {"r²SCAN": 1.48, "PBEsol": 1.52, "RPBE": 1.36}, "in_r²SCAN": {"with_no_vacancy": {"distance_from_the_site_Å": 1.1, "neighbours": {"Ru": {"count": 11, "shortest_Å": 2.63, "mean_Å": 3.14}, "Ta": {"count": 6, "shortest_Å": 2.92, "mean_Å": 3.29}}, "charge_e": 1.11, "volume_Å³": 18.1, "moment_μB": 0.0}, "at_the_start": {"neighbours": {"Ru": {"count": 8, "shortest_Å": 2.44, "mean_Å": 3.06}, "Ta": {"count": 8, "shortest_Å": 2.78, "mean_Å": 3.44}}, "charge_e": 0.84, "volume_Å³": 18.5, "moment_μB": 0.0, "atoms_near": "Ru -0.85 -0.82 -2.14; Ru 1.52 -2.04 -0.90; Ru -0.27 2.61 0.70; Ru 0.79 -1.93 1.84; Ta 1.86 1.08 1.76; Ta -2.19 2.04 -0.94; Ta -2.22 0.95 2.03; Ru 3.15 0.46 -0.50; Ta -3.11 -0.86 -0.78; Ru -0.56 -3.34 -0.40; Ru -1.97 -1.97 2.01; Ta 0.20 2.01 -2.82"}}}], "run_times": ["r²SCAN relaxations and elastic bands in our DFT code, for a hop into a vacancy, 3 runs (99 atoms): 30 to 74 s each on one H200.", "searches for lower electronic states, and single points in r²SCAN, PBEsol and RPBE, in our DFT code, 6 runs (99 to 100 atoms): 44 to 164 s each on one H200.", "a search for paths on the learned potential PET-MAD-S 1.6, 4 runs (99 atoms): 78 to 986 s each on 4 vCPUs (AMD EPYC).", "r²SCAN relaxations and elastic bands in our DFT code, for a hop into a vacancy, 5 runs (99 atoms): 23 to 63 s each on one H100.", "searches for lower electronic states, and single points in r²SCAN, PBEsol and RPBE, in our DFT code, 9 runs (99 to 100 atoms): 48 to 167 s each on one H100.", "r²SCAN relaxations in our DFT code, of a guest on the host's site, 4 runs (100 atoms): 627 to 1,187 s each on 8 vCPUs (AMD EPYC 9755, Intel Xeon).", "r²SCAN relaxation of an element's crystal in our DFT code, 2 runs (2 to 4 atoms): 12 to 338 s each on 8 vCPUs (AMD EPYC).", "PBEsol relaxation of an element's crystal in our DFT code, 2 runs (2 to 4 atoms): 9 to 19 s each on 8 vCPUs (AMD EPYC).", "RPBE relaxation of an element's crystal in our DFT code, 2 runs (2 to 4 atoms): 8 to 20 s each on 8 vCPUs (AMD EPYC)."]}